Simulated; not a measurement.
{"formula": "Rb2NaPuCl6", "space_group": "P2_1/c", "property": "relaxed structure and formation energy", "method": {"name": "r²SCAN+U (U = 1 eV on Pu)", "program": "dft", "known_error": "On 18 oxides and halides of Np and Pu in our tests, each left out of the fit of its elements' energies, it missed measured formation enthalpies by 0.04 eV per atom on average, but, partly against estimated enthalpies, it put some halides 0.05 to 0.27 too low."}, "notes": ["A learned potential took the relaxation's first steps, and DFT finished it. No distortion of lower symmetry was looked for, except any that an order of spins or orbitals brings, so the crystal may be unstable against one.", "The values with spin–orbit coupling rest on a further run, with no atom moved and the spins started along c. All the others leave it out.", "The hull is built from a list of measured and predicted phases of these elements, in the same method. Most of those were relaxed by a learned potential and then loosely by DFT, which in a few left the potential's cell as it was.", "The energies of the metals with a U, and of O₂, F₂ and Cl₂, each have a shift that is fitted to measured formation enthalpies.", "The density takes Pu's mass number as 244.", "A label such as Cl1 counts that element's sites, in the structure's order.", "The formation energy is relative to bcc Rb, bcc Na, Pu's fitted energy and Cl₂'s fitted energy.", "Our list of phases has no other structure of this formula, so none was compared.", "The moments on plutonium are the spins alone, without the orbital moment, which opposes the spin and is usually as large or larger. The real moments on plutonium, and their order, may be quite different, or they may vanish. With five 5f electrons plutonium's real moment is about 1 μB at most, and with six it is zero, so a larger spin here doesn't mean a larger real moment.", "Plutonium has no stable isotope, so this crystal is radioactive.", "The formation energy isn't corrected for spin–orbit coupling.", "In our tests on NpO₂ and PuO₂, the gap in r²SCAN+U was 0.9 to 1.4 eV too narrow (against the measured gaps in McCleskey et al., J. Appl. Phys. 113, 013515, 2013).", "With spin–orbit coupling a gap in r²SCAN+U is usually too narrow, so it needn't be nearer the real one than the gap without.", "r²SCAN+U can choose the wrong magnetic order, or give one to a crystal that really has none."], "caution": "Some of these results are doubtful; see the notes after them.", "values": {"formation_energy_eV_per_atom": -2.33, "energy_above_hull_meV_per_atom": 15, "band_gap_eV": 2.06, "gap_is_direct": true, "least_direct_gap_eV": 2.06, "density_g_per_cm3": 3.5, "volume_Å3_per_atom": 30.83, "magnetic_order": "ferromagnetic", "kind_of_order_is_decided_in_this_method": false, "net_moment_μB_per_formula_unit": 5.0, "band_gap_with_spin_orbit_eV": 1.82, "dimensions_of_bonding": 3, "is_polar": false, "nearest_neighbours_Å": {"Pu–Cl": 2.71, "Na–Cl": 2.77, "Rb–Cl": 3.32}, "neighbours": {"Rb": "8 Cl at 3.32 to 3.70 Å [1 more Cl at 4.23 Å]", "Na": "6 Cl (2 at 2.77, 2 at 2.79 and 2 at 2.82 Å) [NaCl₆ octahedron]", "Pu": "6 Cl (2 at 2.71, 2 at 2.72 and 2 at 2.75 Å) [PuCl₆ octahedron]", "Cl1": "1 Pu at 2.72 Å, 1 Na at 2.82 Å and 3 Rb (1 at 3.32, 1 at 3.56 and 1 at 3.67 Å)", "Cl2": "1 Pu at 2.75 Å, 1 Na at 2.79 Å and 3 Rb (1 at 3.33, 1 at 3.57 and 1 at 3.70 Å)", "Cl3": "1 Pu at 2.71 Å, 1 Na at 2.77 Å and 2 Rb at 3.32 and 3.35 Å"}, "lowest_mixture_of_other_formulas": [{"formula": "Rb2PuCl5", "space_group": "Pnma", "share_of_atoms": 0.8, "formation_energy_eV_per_atom": -2.41, "structure_is_from": "the Materials Project"}, {"formula": "NaCl", "space_group": "Fm-3m", "share_of_atoms": 0.2, "formation_energy_eV_per_atom": -2.086, "structure_is_from": "the Materials Project"}], "energy_above_that_mixture_meV_per_atom": 15}, "structure": {"cell": {"a": 7.45, "b": 7.747, "c": 12.971, "beta": 124.54}, "sites": [["Rb", "4e", 0.2319, 0.0602, 0.7492], ["Na", "2a", 0, 0, 0], ["Pu", "2d", 0.5, 0, 0.5], ["Cl", "4e", 0.1648, 0.1997, 0.4593], ["Cl", "4e", 0.2606, 0.7071, 0.4594], ["Cl", "4e", 0.3312, 0.0174, 0.252]], "relaxed_in": "r²SCAN+U (U = 1 eV on Pu)", "before_relaxation": {"source": "a calculated one from the Alexandria database", "space_group": "P2_1/c", "cell": {"a": 7.543, "b": 7.839, "c": 13.157, "beta": 124.77}, "sites": [["Rb", "4e", 0.2354, 0.0551, 0.751], ["Na", "2a", 0, 0, 0], ["Pu", "2d", 0.5, 0, 0.5], ["Cl", "4e", 0.1695, 0.2016, 0.4573], ["Cl", "4e", 0.264, 0.7131, 0.4611], ["Cl", "4e", 0.333, 0.0242, 0.2546]]}}, "notes_on_the_results": {"notes": ["Through its 6 Cl, Na shares corners with 6 Pu. Through its 6 Cl, Pu shares corners with 6 Na. That count leaves out Rb.", "The magnetic order is undecided, since the lowest states are too close to rank with confidence. The spins lie 7.4 Å or more apart and hardly couple, so they would be paramagnetic at all but the lowest temperatures.", "Occupations of the f shells' natural orbitals, out of 1 for each spin, with U = 1 eV on Pu: Pu, majority 1.00, 0.99 × 4, 0.07 × 2 and minority 0.04 × 3, 0.02 × 3, 0.00. These 5f orbitals are found without spin–orbit coupling, which would mix them, so the real states are combinations of them.", "The electrons with a U may settle in several states, and this is the lowest that a search found in this cell.", "The band gap is direct, at the zone-boundary point k = (0.5, 0, 0). Both edges of the gap belong to the majority spin. The valence bands are as high at Γ, to within 0.01 eV. Here k is in the reciprocal axes of the conventional cell."]}, "run_times": {"relaxation_and_ground_state": ["The learned potential PET-OMat, first guess at the structure, which DFT may not use (20 atoms): 12 s on 4 vCPUs (AMD EPYC).", "r²SCAN+U single point, 5 runs (20 atoms, spin-polarised): from 21 s (8 k-points, light settings) to 12 min (18 k-points) on 4 vCPUs (Intel Xeon), summing to 16 min.", "r²SCAN+U single point, 11 runs (spin-polarised): from 17 s (20 atoms, 18 k-points, light settings) to 8.7 min (40 atoms, 36 k-points) on 16 vCPUs (Intel Xeon), summing to 18 min.", "r²SCAN+U search for the lowest filling of the orbitals, 2 runs (20 atoms, 4 k-points, spin-polarised, light settings): 61 s to 6.0 min each on 4 vCPUs (Intel Xeon).", "r²SCAN+U relaxation (20 atoms, 18 k-points, spin-polarised, 7 steps): 2.8 min on 16 vCPUs (Intel Xeon).", "r²SCAN+U single point with band energies, 3 runs (20 atoms, spin-polarised): from 38 s (12 k-points, bands at 16 k-points) to 2.6 min (72 k-points, bands at 55 k-points) on 16 vCPUs (Intel Xeon), summing to 4.1 min.", "r²SCAN+U+SOC single point with band energies, 2 runs (20 atoms, 12 k-points): 5.1 min (bands at 16 k-points) and 19 min (with a search for the band edges over many further k-points) on 16 vCPUs (Intel Xeon).", "Together these used 15 vCPU-hours."]}}